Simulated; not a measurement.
{"formula": "Fe3Rh", "space_group": "Immm", "property": "optical response and colour of a metal", "method": {"name": "r²SCAN", "program": "dft", "known_error": "In our tests on 21 metals, its reflectance near 633 nm missed the measured one by 4 percentage points in the median, but by 19 to 28 in copper, TiN and AuAl₂, and in an earlier test by 38 in VN."}, "notes": ["The spectrum is that of independent particles, without local fields or spin–orbit coupling. The free electrons' damping isn't calculated, but taken as 0.1 eV. The transitions between bands are smeared by 0.1 eV, and their lifetimes, which would smooth peaks and dips, are left out.", "A reflectance is a flat surface's at normal incidence, and the colour is that of its mirror reflection in daylight. They and ε are means over polarisations. The film is free-standing and has that mean ε, and the sunlight is AM1.5G. The sphere is far smaller than the wavelength, and a value for a range is a mean over photon energy. The dip is the lowest clear local minimum from 390 to 750 nm, and its place is only rough.", "These are the figures of the magnetic order that is given, and can change much with that order. The plasma energy and colour can be far off if the moments are false.", "The lowest plasmon is taken as the first energy at which ε₁ rises through zero with an ε₂ under 2, or under 5 if that zero is sharp. The strongest peak of energy loss can lie far higher. Over 8 eV ε₁ often grazes zero, so the plasmon can be many eV wide, and another zero could have counted. Its energy hasn't been tested against measurement.", "The remaining notes are on the crystal's structure and ground state.", "r²SCAN puts the magnetic metals Cr, Fe and Co too low in energy beside many of their compounds, so one that has been made can seem unstable, most of all where that element is among its competing phases.", "r²SCAN can give a metal moments that are too large, or that the real one lacks, and can choose the wrong order."], "caution": "The crystal's structure or ground state is in some doubt; see the notes after the results.", "values": {"unscreened_plasma_energy_of_free_electrons_eV": 5.76, "least_unscreened_plasma_energy_over_polarisations_eV": 5.47, "polarisation_of_plasmon_and_onset": "none, as they are those of the mean ε", "lowest_plasmon_eV": 8.79, "interband_onset_eV": null, "reflectance_percent": {"450 nm": 53, "550 nm": 55, "633 nm": 57, "650 nm": 57}, "permittivity_at_633_nm": {"ε1": -1.3, "ε2": 22}, "dip_in_reflectance": {"wavelength_nm": 420, "reflectance_percent": 52}, "interband_ε2": {"0.5 eV": 39, "0.75 eV": 37, "1 eV": 33, "1.25 eV": 29, "1.5 eV": 25, "2 eV": 21, "3 eV": 18, "5 eV": 6.7}, "plasmonic_quality_−ε1/ε2_at_633_nm": 0.06, "colour_CIELAB": {"L*": 79, "a*": 1, "b*": 2, "C*": 2}, "sunlight_absorbed_by_an_opaque_piece_percent": 38, "daylight_through_a_10_nm_film_percent": 22, "width_of_hyperbolic_range_eV": 0.0, "absorption_of_a_small_sphere_in_water_um2_per_um3": {"400 to 700 nm": 13, "700 to 1350 nm": 5.1}, "mean_interband_ε2_from_800_to_2500_nm": 32}, "structure": {"cell": {"a": 2.923, "b": 4.146, "c": 8.329}, "sites": [["Fe", "2a", 0, 0, 0], ["Fe", "4j", 0.5, 0, 0.2477], ["Rh", "2c", 0.5, 0.5, 0]], "relaxed_in": "r²SCAN", "starting_structure": "a calculated one from the Alexandria database"}, "ground_state": {"method": "r²SCAN", "program": "dft", "energy_above_hull_meV_per_atom": 17, "magnetic_order": "ferromagnetic"}, "notes_on_the_results": {"notes": ["The free electrons' plasma energy is 5.76 eV (5.5 along a, 5.9 along b and 5.8 along c). The mean ε₁ first rises through zero at 2.43 eV, but with an ε₂ of 18 that is too damped to count as a plasmon. The lowest zero that is sharp, or has little loss, is the plasmon at 8.79 eV.", "The mean ε₂ of the transitions between bands is already over 1 at 0.3 eV, the lowest energy that is looked at, so no onset is given. A clear window, in which it stays under 1 just above the plasmon, is looked for only where the plasmon lies under 5 eV.", "At 633 nm, by axis, ε is −3.9 + 20i along a, 1.2 + 25i along b and −1.2 + 21i along c. Depending on the polarisation, it reflects 58% along a, 56% along b and 56% along c, a contrast of 2 points.", "The absorption of a small sphere of it in water has no strong, clear peak between 0.5 and 5 eV, but rises to 79 μm² per μm³ by 5 eV. The sphere's plasmon needs ε₁ near −3.5 and a small ε₂.", "From 2.31 eV to 3.16 eV, ε₁ is negative for one polarisation and positive for another, and that is the widest of several such stretches. But to count as hyperbolic it has to be larger in size than ε₂ in both, and no such range is 0.05 eV wide. Within that stretch it comes nearest at 2.96 eV, where ε is 0.58 + 18i along a, −1.8 + 18i along b and 2.3 + 19i along c.", "The remaining notes are on the crystal's structure and ground state.", "The crystal lies 17 meV per atom above another structure of this formula, one from Alexandria in space group P4/mmm.", "The ground state leaves out spin–orbit coupling, which is strong on Rh, and can change or remove the moments, and with them the order and any gap."]}, "run_times": {"this_property": ["r²SCAN single point with independent-particle optics (4 atoms, 4,096 k-points, 2,048-point k-mesh for the optics, 76 bands, k·p interpolation between the k-points, spin-polarised): 59 s on 16 vCPUs (AMD EPYC)."]}}